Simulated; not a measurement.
{"formula": "Mg6ZrO8", "space_group": "Fm-3m", "property": "lattice thermal conductivity", "of": {"temperature_K": 600}, "method": {"name": "the phonons' Boltzmann equation with three-phonon, four-phonon and isotope scattering, and wave-like tunnelling between branches, on forces from r²SCAN", "program": "The DFT code, phono3py 4.13 and FourPhonon 1.3, with our own scripts for the force constants", "known_error": "In our test of r²SCAN near 300 K on 7 crystals with such strongly damped phonons, it was typically a factor of 1.4 from the measured value, and mostly too low."}, "notes": ["The crystal is taken as perfectly ordered, and any mixing of its elements on one kind of site, as in a solid solution, would usually lower the conductivity, and greatly if their masses differ widely.", "The conductivity is a mean over directions, for the perfect lattice as it is at 0 K, whether or not that survives to this temperature.", "The force constants were fitted to the forces in 42 randomly displaced supercells, with Born charges found by perturbation theory with r²SCAN.", "The strongest bonds set the cubic forces' share, which says little of a loosely held atom.", "The carriers' medians are weighted by the heat that each mode carries, and that of the free path needn't be the product of the other two. These medians follow whichever modes still carry the heat, so more scattering can raise them.", "Branches are counted from the lowest at each wavevector.", "The phonons' mesh has 729 wavevectors, and a listed mode's share of the heat is that of all its equivalent wavevectors together. The modes nearest Γ also stand for the longer waves that the mesh misses, so their shares, and those of the lowest frequencies, depend on the mesh.", "Tunnelling between branches is in the conductivity, and is left out of the shares of the heat and of the medians.", "The grains' walls are taken to scatter every phonon.", "An element's sites are numbered in the order in which the structure lists them.", "Wavevectors q are in the reciprocal axes of the conventional cell.", "The remaining notes are on the crystal's structure and ground state.", "The gap in r²SCAN is typically 20 to 30% too narrow, by our tests."], "caution": "Some of these results are doubtful; see the notes after them.", "structure": {"cell": {"a": 8.577}, "sites": [["Mg", "24d", 0, 0.25, 0.25], ["Zr", "4a", 0, 0, 0], ["O", "8c", 0.25, 0.25, 0.25], ["O", "24e", 0.2404, 0, 0]], "relaxed_in": "r²SCAN", "starting_structure": "a guess, made by putting other elements into a structure that a learned potential had relaxed, and scaling its cell"}, "values": {"conductivity_W_per_m_K": 4.3, "isotopically_pure_conductivity_W_per_m_K": 4.3, "conductivity_in_100_nm_grains_W_per_m_K": 3.5, "frequency_below_which_heat_is_carried_in_100_nm_grains_cm-1": {"50%": 109, "90%": 299}, "percent_of_heat_by_the_lowest_three_branches_in_100_nm_grains": 77, "lattice_thermal_diffusivity_mm2_per_s": 1.2, "isochoric_heat_capacity_MJ_per_m3_K": 3.66, "heat_carriers": {"median_free_path_nm": 21, "median_speed_km_per_s": 4.9, "median_lifetime_ps": 3.2, "percent_of_heat_capacity_that_carries_half_the_heat": 0.44}, "frequency_below_which_heat_is_carried_cm-1": {"50%": 98, "90%": 254}, "percent_of_heat_by_frequency_cm-1": {"0 to 50": 15, "50 to 100": 36, "100 to 150": 29, "150 to 200": 6, "200 to 250": 4, "250 to 300": 3, "300 to 350": 2, "350 to 400": 1, "over 400": 4}, "percent_of_heat_by_branch": {"1": 19, "2": 37, "3": 27, "4": 1, "5": 1, "6": 1, "7 to 45": 15}, "modes_that_carry_the_most_heat": [{"branch": 3, "at": "q = (1/9, 1/9, 1/9)", "equivalent_wavevectors": 8, "frequency_cm-1": 66, "speed_km_per_s": 8.7, "lifetime_ps": 11, "percent_of_heat": 12.4}, {"branch": 2, "at": "q = (2/9, 2/9, 0)", "equivalent_wavevectors": 12, "frequency_cm-1": 68, "speed_km_per_s": 5.5, "lifetime_ps": 13, "percent_of_heat": 6.7}, {"branch": 2, "at": "q = (2/9, 0, 0)", "equivalent_wavevectors": 6, "frequency_cm-1": 48, "speed_km_per_s": 5.4, "lifetime_ps": 18, "percent_of_heat": 5.4}, {"branch": 1, "at": "q = (2/9, 0, 0)", "equivalent_wavevectors": 6, "frequency_cm-1": 48, "speed_km_per_s": 5.4, "lifetime_ps": 18, "percent_of_heat": 5.4}, {"branch": 3, "at": "q = (1/3, 1/9, 1/9)", "equivalent_wavevectors": 24, "frequency_cm-1": 115, "speed_km_per_s": 7.5, "lifetime_ps": 2.6, "percent_of_heat": 4.7}, {"branch": 2, "at": "q = (4/9, 2/9, 0)", "equivalent_wavevectors": 24, "frequency_cm-1": 104, "speed_km_per_s": 4.9, "lifetime_ps": 6.0, "percent_of_heat": 4.1}, {"branch": 2, "at": "q = (1/3, 1/9, 1/9)", "equivalent_wavevectors": 24, "frequency_cm-1": 74, "speed_km_per_s": 4.8, "lifetime_ps": 4.8, "percent_of_heat": 3.5}, {"branch": 3, "at": "q = (2/9, 2/9, 0)", "equivalent_wavevectors": 12, "frequency_cm-1": 101, "speed_km_per_s": 7.6, "lifetime_ps": 3.4, "percent_of_heat": 3.4}], "heat_capacity_weighted_anharmonic_linewidth_percent_of_frequency": 6.3, "cubic_forces_at_classical_thermal_displacements_percent_of_harmonic": 20, "four_phonon_percent_of_heat_carrying_phonons_scattering": 11, "tunnelling_percent_of_conductivity": 19}, "ground_state": {"method": "r²SCAN", "program": "dft", "energy_above_hull_meV_per_atom": 139, "magnetic_order": "none"}, "notes_on_the_results": {"notes": ["The conductivity would be 11% higher without four-phonon scattering, and unchanged in the relaxation-time approximation.", "Our own correction for the longest sound waves, which phono3py's mesh samples poorly, gives 12% of the conductivity.", "Tunnelling isn't calculated again for the mean values without four-phonon scattering, with one isotope of each element and in grains, but is held at 0.84 W/(m K).", "By the fitted force constants, the lowest optical mode at Γ is 160 cm⁻¹, with 97% of its kinetic energy on Mg; and the lowest mode of the waves that double the cell, at L, is 114 cm⁻¹, moving the atoms mostly across the wavevector, with 43% of its kinetic energy on Zr, 34% on Mg and 24% on O (20% on O2).", "At 600 K its phonons are strongly damped. Heat then also shifts their frequencies, which is left out, and can change the value by a third or more.", "A separate calculation of its harmonic spectrum, by frozen waves, found no imaginary mode at its own wavevectors."]}, "run_times": {"this_property": ["Drawing of randomly displaced supercells: 1 s on 4 vCPUs (Intel Xeon).", "r²SCAN single point, 28 runs: from 9 s (45 atoms, 4 k-points) to 26 s (45 atoms, 12 k-points) on 4 vCPUs (AMD EPYC), summing to 8.6 min.", "r²SCAN single point, 18 runs: from 10 s (60 atoms, 2×2×2 k-mesh) to 18 s (75 atoms, 12 k-points) on 16 vCPUs, summing to 3.8 min.", "r²SCAN DFPT permittivity and Born charges with their ground state (15 atoms, 4×4×4 k-mesh, further k-points of its own for the field's response): 18 s on 4 vCPUs (AMD EPYC).", "phono3py and FourPhonon, phonon Boltzmann transport with three-phonon scattering and randomly sampled four-phonon processes, after a fit of force constants to given forces (15 atoms, 729 three-phonon q-points): 1.7 min on 16 vCPUs (Intel Xeon).", "Together these used 2.1 vCPU-hours."]}}